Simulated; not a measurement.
{"formula": "C17H11Cl3N2O3", "space_group": "P-1", "property": "electric field gradients and quadrupole couplings", "method": {"name": "r²SCAN+rVV10", "program": "dft", "known_error": "In our tests on 74 crystals, 83 quadrupole couplings of various elements lay typically 10% from the measured ones, and within 25% four times in five, though small ones can be far off."}, "notes": ["The gradients are for atoms at rest. Vzz is the tensor's principal value of largest size. A coupling is the size of eQVzz/h, for the isotope's tabulated quadrupole moment Q (Stone, IAEA, INDC(NDS)-0833, 2021). A site's number counts its element's sites in the structure's order.", "Our tests had no ²H, and no ¹⁴N in a molecule. Where water or a CH₃, NH₃ or NH₄ group turns, a measured coupling is an average, and can be far smaller.", "The remaining notes are on the crystal's structure and ground state.", "In a crystal of molecules, the gap in r²SCAN+rVV10 was typically 35 to 45% narrower than by G₀W₀ in our tests."], "caution": "Some of these results are doubtful; see the notes after them.", "structure": {"cell": {"a": 6.564, "b": 8.502, "c": 14.375, "alpha": 89.49, "beta": 94.26, "gamma": 100.55}, "sites": [["C", "2i", 0.0186, 0.0699, 0.3186], ["C", "2i", 0.0325, 0.5749, 0.8455], ["C", "2i", 0.0356, 0.5075, 0.2383], ["C", "2i", 0.0373, 0.3341, 0.6232], ["C", "2i", 0.0587, 0.769, 0.557], ["C", "2i", 0.0873, 0.3255, 0.1188], ["C", "2i", 0.0907, 0.3879, 0.7232], ["C", "2i", 0.1109, 0.8392, 0.6453], ["C", "2i", 0.1236, 0.2076, 0.4952], ["C", "2i", 0.197, 0.6786, 0.5162], ["C", "2i", 0.2034, 0.0504, 0.369], ["C", "2i", 0.2246, 0.4914, 0.2854], ["C", "2i", 0.2556, 0.1177, 0.4564], ["C", "2i", 0.2755, 0.3087, 0.1663], ["C", "2i", 0.3095, 0.591, 0.37], ["C", "2i", 0.3448, 0.3918, 0.2487], ["C", "2i", 0.4443, 0.8174, 0.1281], ["H", "2i", 0.0231, 0.9873, 0.7488], ["H", "2i", 0.0359, 0.2611, 0.054], ["H", "2i", 0.179, 0.5586, 0.8806], ["H", "2i", 0.2543, 0.8227, 0.6833], ["H", "2i", 0.304, 0.9787, 0.3398], ["H", "2i", 0.368, 0.2291, 0.1388], ["H", "2i", 0.3958, 0.102, 0.4971], ["H", "2i", 0.3974, 0.5243, 0.4183], ["H", "2i", 0.4173, 0.267, 0.6359], ["H", "2i", 0.4694, 0.7632, 0.1958], ["H", "2i", 0.4903, 0.3783, 0.286], ["O", "2i", 0.2374, 0.3451, 0.7666], ["O", "2i", 0.3522, 0.6424, 0.5569], ["O", "2i", 0.4342, 0.7349, 0.3436], ["N", "2i", 0.1428, 0.6363, 0.4219], ["N", "2i", 0.1709, 0.2658, 0.5845], ["Cl", "2i", 0.1935, 0.8695, 0.1214], ["Cl", "2i", 0.3609, 0.0087, 0.8795], ["Cl", "2i", 0.4617, 0.6783, 0.0399]], "relaxed_in": "r²SCAN+rVV10", "starting_structure": "a measured one from the Crystallography Open Database"}, "values": {"sites": {"C1": {"Vzz_1e21_V_per_m2": 3.34, "asymmetry": 0.05}, "C2": {"Vzz_1e21_V_per_m2": 3.44, "asymmetry": 0.16}, "C3": {"Vzz_1e21_V_per_m2": 2.21, "asymmetry": 0.39}, "C4": {"Vzz_1e21_V_per_m2": -2.56, "asymmetry": 0.57}, "C5": {"Vzz_1e21_V_per_m2": 2.01, "asymmetry": 0.53}, "C6": {"Vzz_1e21_V_per_m2": 3.14, "asymmetry": 0.05}, "C7": {"Vzz_1e21_V_per_m2": 4.2, "asymmetry": 0.3}, "C8": {"Vzz_1e21_V_per_m2": 3.12, "asymmetry": 0.23}, "C9": {"Vzz_1e21_V_per_m2": -2.6, "asymmetry": 0.81}, "C10": {"Vzz_1e21_V_per_m2": -3.02, "asymmetry": 0.98}, "C11": {"Vzz_1e21_V_per_m2": 3.51, "asymmetry": 0.06}, "C12": {"Vzz_1e21_V_per_m2": 2.86, "asymmetry": 0.4}, "C13": {"Vzz_1e21_V_per_m2": 2.95, "asymmetry": 0.28}, "C14": {"Vzz_1e21_V_per_m2": 3.68, "asymmetry": 0.02}, "C15": {"Vzz_1e21_V_per_m2": -3.84, "asymmetry": 0.73}, "C16": {"Vzz_1e21_V_per_m2": 3.06, "asymmetry": 0.12}, "C17": {"Vzz_1e21_V_per_m2": -4.65, "asymmetry": 0.04}, "H1": {"Vzz_1e21_V_per_m2": 2.89, "asymmetry": 0.06, "isotope": "2H", "quadrupole_coupling_size_MHz": 0.199, "highest_NQR_line_MHz": 0.152}, "H2": {"Vzz_1e21_V_per_m2": 2.85, "asymmetry": 0.05, "isotope": "2H", "quadrupole_coupling_size_MHz": 0.197, "highest_NQR_line_MHz": 0.15}, "H3": {"Vzz_1e21_V_per_m2": 2.85, "asymmetry": 0.04, "isotope": "2H", "quadrupole_coupling_size_MHz": 0.197, "highest_NQR_line_MHz": 0.15}, "H4": {"Vzz_1e21_V_per_m2": 2.88, "asymmetry": 0.04, "isotope": "2H", "quadrupole_coupling_size_MHz": 0.199, "highest_NQR_line_MHz": 0.151}, "H5": {"Vzz_1e21_V_per_m2": 2.77, "asymmetry": 0.05, "isotope": "2H", "quadrupole_coupling_size_MHz": 0.191, "highest_NQR_line_MHz": 0.146}, "H6": {"Vzz_1e21_V_per_m2": 2.84, "asymmetry": 0.05, "isotope": "2H", "quadrupole_coupling_size_MHz": 0.196, "highest_NQR_line_MHz": 0.15}, "H7": {"Vzz_1e21_V_per_m2": 2.9, "asymmetry": 0.06, "isotope": "2H", "quadrupole_coupling_size_MHz": 0.2, "highest_NQR_line_MHz": 0.153}, "H8": {"Vzz_1e21_V_per_m2": 2.5, "asymmetry": 0.05, "isotope": "2H", "quadrupole_coupling_size_MHz": 0.173, "highest_NQR_line_MHz": 0.132}, "H9": {"Vzz_1e21_V_per_m2": 2.66, "asymmetry": 0.2, "isotope": "2H", "quadrupole_coupling_size_MHz": 0.184, "highest_NQR_line_MHz": 0.147}, "H10": {"Vzz_1e21_V_per_m2": 2.46, "asymmetry": 0.03, "isotope": "2H", "quadrupole_coupling_size_MHz": 0.17, "highest_NQR_line_MHz": 0.129}, "H11": {"Vzz_1e21_V_per_m2": 2.81, "asymmetry": 0.07, "isotope": "2H", "quadrupole_coupling_size_MHz": 0.194, "highest_NQR_line_MHz": 0.149}, "O1": {"Vzz_1e21_V_per_m2": -18.2, "asymmetry": 0.28, "isotope": "17O", "quadrupole_coupling_size_MHz": 11.3, "highest_NQR_line_MHz": 3.33}, "O2": {"Vzz_1e21_V_per_m2": -14.6, "asymmetry": 0.21, "isotope": "17O", "quadrupole_coupling_size_MHz": 9.05, "highest_NQR_line_MHz": 2.69}, "O3": {"Vzz_1e21_V_per_m2": 16.4, "asymmetry": 0.87, "isotope": "17O", "quadrupole_coupling_size_MHz": 10.2, "highest_NQR_line_MHz": 2.75}, "N1": {"Vzz_1e21_V_per_m2": -5.88, "asymmetry": 0.1, "isotope": "14N", "quadrupole_coupling_size_MHz": 2.9, "highest_NQR_line_MHz": 2.25}, "N2": {"Vzz_1e21_V_per_m2": -7.45, "asymmetry": 0.1, "isotope": "14N", "quadrupole_coupling_size_MHz": 3.68, "highest_NQR_line_MHz": 2.86}, "Cl1": {"Vzz_1e21_V_per_m2": 37.8, "asymmetry": 0.03, "Vzz_axis": "towards a neighbouring C", "isotope": "35Cl", "quadrupole_coupling_size_MHz": 74.7, "highest_NQR_line_MHz": 37.3}, "Cl2": {"Vzz_1e21_V_per_m2": 37.8, "asymmetry": 0.04, "Vzz_axis": "towards a neighbouring C", "isotope": "35Cl", "quadrupole_coupling_size_MHz": 74.6, "highest_NQR_line_MHz": 37.3}, "Cl3": {"Vzz_1e21_V_per_m2": 38.5, "asymmetry": 0.03, "Vzz_axis": "towards a neighbouring C", "isotope": "35Cl", "quadrupole_coupling_size_MHz": 76.0, "highest_NQR_line_MHz": 38.0}}}, "ground_state": {"method": "r²SCAN+rVV10", "program": "dft", "energy_above_hull_meV_per_atom": 299, "magnetic_order": "none"}, "notes_on_the_results": {"notes": ["By Löwdin's projections, Cl1's p orbital along the axis of Vzz holds 1.25 electrons, and the two across it 1.94 each on average; Cl2's p orbital along the axis of Vzz holds 1.25 electrons, and the two across it 1.94 each on average; Cl3's p orbital along the axis of Vzz holds 1.24 electrons, and the two across it 1.94 each on average. These counts move charge from anions to cations, so they compare only between sites with like neighbours, and to about 0.03 electron. In our tests such counts followed large changes of a gradient, but not always those of about 10%.", "Where the asymmetry is near 1, Vzz's sign and axis say little."]}, "run_times": {"this_property": ["r²SCAN+rVV10 single point with electric field gradients (72 atoms, 60 k-points): 18 s on 16 vCPUs (AMD EPYC).", "r²SCAN+rVV10 single point (72 atoms, 60 k-points): 71 s on 16 vCPUs (Intel Xeon).", "Together these used 24 vCPU-minutes."]}}